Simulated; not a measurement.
{"formula": "Cu2PtAl", "space_group": "I-4m2", "property": "relaxed structure and formation energy", "method": {"name": "r²SCAN", "program": "our DFT code", "known_error": "On alloys and other crystals with few anions or none in our tests, it missed measured formation enthalpies by 0.05 eV per atom and volumes by 1.5% on average. Its competing phases and elements may have used any of our builds. Put on one zero, their energies agreed within 0.13 meV per atom in nine of ten, but about one magnetic run in fifty ended in another state."}, "notes": ["A learned potential took the relaxation's first steps, and DFT finished it. No distortion of lower symmetry was looked for, except any that an order of spins or orbitals brings, so the crystal may be unstable against one.", "The values with spin–orbit coupling rest on a further run, with no atom moved. All the others leave it out. In our tests on six compounds, our DFT code and VASP differed by 0.01 eV per atom on average in the coupling's effect on the formation energy.", "The hull is built from a list of measured and predicted phases of these elements, in the same method. Most of those were relaxed by a learned potential and then loosely by DFT, which in a few left the potential's cell as it was.", "In our tests the cohesive energies of 22 transition metals missed by 0.4 eV per atom on average, and a compound carries its elements' errors in proportion.", "The states at the Fermi level are averaged over about 0.1 eV.", "A label such as Cu1 counts that element's sites, in the structure's order.", "The formation energy is relative to fcc Cu, fcc Pt and fcc Al.", "Our list of phases has no other structure of this formula, so none was compared."], "values": {"formation_energy_eV_per_atom": -0.509, "energy_above_hull_meV_per_atom": 46, "cohesive_energy_eV_per_atom": 4.77, "band_gap_eV": 0.0, "states_at_fermi_level_per_eV_per_atom": 0.32, "unenhanced_sommerfeld_coefficient_mJ_per_K2_per_mol_of_atoms": 0.74, "density_g_per_cm3": 11.16, "volume_Å3_per_atom": 12.99, "magnetic_order": "none", "formation_energy_with_spin_orbit_eV_per_atom": -0.497, "band_gap_with_spin_orbit_eV": 0.0, "states_at_fermi_level_with_spin_orbit_per_eV_per_atom": 0.32, "dimensions_of_bonding": 3, "is_polar": false, "nearest_neighbours_Å": {"Cu–Al": 2.63, "Cu–Cu": 2.63, "Cu–Pt": 2.63}, "neighbours": {"Cu1": "4 Cu at 2.63 Å, 4 Al at 2.63 Å and 4 Pt at 2.66 Å [cuboctahedron]", "Cu2": "4 Cu at 2.63 Å, 4 Pt at 2.63 Å and 4 Al at 2.66 Å [cuboctahedron]", "Pt": "8 Cu (4 at 2.63 and 4 at 2.66 Å) and 4 Al at 2.63 Å [cuboctahedron]", "Al": "8 Cu (4 at 2.63 and 4 at 2.66 Å) and 4 Pt at 2.63 Å [cuboctahedron]"}, "shortest_distances_of_other_pairs_Å": {"Pt–Pt": 3.76, "Al–Al": 3.76}, "lowest_mixture_of_other_formulas": [{"formula": "PtAl", "space_group": "P2_13", "share_of_atoms": 0.5, "formation_energy_eV_per_atom": -1.11, "structure_is_from": "the Materials Project"}, {"formula": "Cu", "share_of_atoms": 0.5}], "energy_above_that_mixture_meV_per_atom": 46}, "structure": {"cell": {"a": 3.763, "c": 7.336}, "sites": [["Cu", "2a", 0, 0, 0], ["Cu", "2c", 0, 0.5, 0.25], ["Pt", "2b", 0, 0, 0.5], ["Al", "2d", 0, 0.5, 0.75]], "relaxed_in": "r²SCAN", "before_relaxation": {"source": "a calculated one from the Alexandria database", "space_group": "I-4m2", "cell": {"a": 3.831, "c": 7.306}, "sites": [["Cu", "2a", 0, 0, 0], ["Cu", "2c", 0, 0.5, 0.25], ["Pt", "2b", 0, 0, 0.5], ["Al", "2d", 0, 0.5, 0.75]]}}, "notes_on_the_results": {"notes": ["No lower state came from starting with parallel spins."]}, "run_times": {"relaxation_and_ground_state": ["The learned potential PET-MAD, first guess at the structure, which DFT may not use (4 atoms): 17 s on 4 vCPUs (AMD EPYC).", "Our DFT code, r²SCAN single point, 4 runs (4 atoms): from 7 s (200 k-points, spin-polarised) to 12 s (600 k-points, spin-polarised, light settings) on 4 vCPUs, summing to 37 s.", "Our DFT code, r²SCAN relaxation (4 atoms, 800 k-points, 6 steps): 17 s on 4 vCPUs (Intel Xeon).", "Our DFT code, r²SCAN relaxation (4 atoms, 3,888 k-points, 6 steps): 14 s on 16 vCPUs (AMD EPYC).", "Our DFT code, r²SCAN single point with band energies (4 atoms, 864 k-points, bands at 336 k-points): 17 s on 4 vCPUs (Intel Xeon).", "Our DFT code, r²SCAN single point with density of states (4 atoms, 15×15×15 k-mesh): 29 s on 4 vCPUs (AMD EPYC).", "Our DFT code, r²SCAN+SOC single point with density of states (4 atoms, 15×15×15 k-mesh): 17 s on 16 vCPUs (AMD EPYC).", "Together these used 16 vCPU-minutes."]}}